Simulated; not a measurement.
{"formula": "Nd2HgO4", "space_group": "C2/m", "property": "surface energy and band edges", "of": {"face": "(1 0 0)", "termination": "O, with O at 0.52 Å and NdHg at 0.96 Å beneath it as cut"}, "method": {"name": "r²SCAN on a slab, with HSE06 for the band edges that are marked so", "program": "our DFT code", "known_error": "In our tests on ten faces, ionisation energies were on average 0.4 eV off in HSE06 and 0.8 in r²SCAN, and up to 1.1 and 1.7 too low (MgO), and seven faces' affinities 0.3 and 0.4 eV off on average, and up to 0.9 and 1.2; the surface energy is untested."}, "notes": ["The cut breaks 10.2 Nd–O (2.40 to 2.42 Å) bonds per nm², for the two new faces together.", "The band edges leave out the 4f levels of Nd, which may really lie in the gap and set the ionisation energy or the affinity.", "The slab is bare and stoichiometric. A learned potential (PET-OMat) chose its cut and starting positions, from which r²SCAN relaxed it, with its middle held. A reconstruction may have been missed.", "The values leave out spin–orbit coupling.", "The remaining notes are on the crystal's structure and ground state.", "Nd is calculated as trivalent, with its 4f electrons held in the core, so their moment and levels are left out. Its PAW file is pslibrary's, regenerated with an added f projector that was set by agreement with VASP.", "The gap in r²SCAN is usually too narrow, but the 4f levels that are left out, above all Pr's and Tb's, can really lie inside a wide gap, and make the real one narrower still.", "The ground state's values with spin–orbit coupling are our DFT code's without it, plus the changes that VASP finds in r²SCAN, since our DFT code can't add it with our PAW files that hold 4f electrons in the core."], "structure": {"cell": {"a": 13.905, "b": 3.819, "c": 10.279, "beta": 121.03}, "sites": [["Nd", "4i", 0.1198, 0, 0.4588], ["Nd", "4i", 0.3406, 0, 0.2007], ["Hg", "4i", 0.3852, 0, 0.8388], ["O", "4i", 0.0805, 0, 0.6541], ["O", "4i", 0.2706, 0, 0.3883], ["O", "4i", 0.2974, 0, 0.9417], ["O", "4i", 0.4632, 0, 0.7231]], "relaxed_in": "r²SCAN", "starting_structure": "a calculated one from the Materials Project", "slab": {"atoms": 42, "thickness_A": 17.9, "surface_cell": {"a": 3.82, "b": 10.28, "gamma": 90.0}}}, "values": {"surface_energy_J_per_m2": 0.65, "ionisation_energy_eV": 6.24, "electron_affinity_eV": 3.46, "ionisation_energy_hse06_eV": 6.86, "electron_affinity_hse06_eV": 3.1, "gap_at_face_eV": 2.79, "tensile_surface_stress_averaged_over_directions_N_per_m": 1.6, "outer_atoms_move_out_from_slab_middle_A": {"O": -0.13}}, "ground_state": {"method": "r²SCAN", "program": "our DFT code", "energy_above_hull_meV_per_atom": 0, "magnetic_order_without_4f_moments": "none"}, "run_times": {"this_property": ["The learned potential PET-OMat, first guess at the structure, which DFT may not use (14 atoms): 15 s on 4 vCPUs (AMD EPYC).", "The learned potential PET-OMat, screening and relaxations of candidate slabs, 3 runs (at most 128 atoms): from 53 s (1 face) to 7.9 min (17 faces) on 16 vCPUs, summing to 9.8 min.", "Our DFT code, r²SCAN relaxation in a fixed cell, 2 runs (28 atoms, cell with vacuum, 6 steps): 81 s (15 k-points) and 82 s (10 k-points) on 4 vCPUs (Intel Xeon).", "Our DFT code, r²SCAN relaxation in a fixed cell, 6 runs (cell with vacuum): from 33 s (42 atoms, 10 k-points, 6 steps) to 1.7 min (112 atoms, 4 k-points, 6 steps) on 16 vCPUs (Intel Xeon), summing to 6.6 min.", "Our DFT code, r²SCAN single point, 7 runs: from 15 s (14 atoms, 60 k-points) to 74 s (28 atoms, 12 k-points, cell with vacuum) on 4 vCPUs (Intel Xeon), summing to 4.7 min.", "Our DFT code, r²SCAN single point, 8 runs (cell with vacuum): from 28 s (70 atoms, 4 k-points) to 1.9 min (112 atoms, 6 k-points) on 16 vCPUs (Intel Xeon), summing to 7.9 min.", "Our DFT code, r²SCAN single point with band energies, 4 runs (cell with vacuum): from 33 s (42 atoms, 12 k-points, bands at 21 k-points) to 4.9 min (112 atoms, 6 k-points, bands at 14 k-points) on 16 vCPUs (Intel Xeon), summing to 9.8 min.", "Our DFT code, r²SCAN single point with band energies, 2 runs (14 atoms, bands at 1 k-point): 19 s (36 k-points) and 23 s (54 k-points) on 4 vCPUs (Intel Xeon).", "Our DFT code, HSE06 single point with band energies (14 atoms, 54 k-points, bands at 3 k-points): 3.0 min on 16 vCPUs (Intel Xeon).", "Our DFT code, HSE06 single point, 2 runs (28 atoms, 8 k-points, cell with vacuum): 6.2 to 9.3 min each on 16 vCPUs (Intel Xeon).", "Our DFT code, HSE06 single point, 2 runs (70 atoms, 4 k-points, cell with vacuum): 3.6 to 3.9 h each on 32 vCPUs (Intel Xeon).", "Together these used 254 vCPU-hours.", "These runs were for 4 cuts of its faces together."]}}